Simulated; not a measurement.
{"step": "cyclo[CCHCH(O)CHCH]* → cyclo[CCCHCH(O)CH]* + H*", "face": "Ir(100)", "about": "Part of a network of reactions for the thermal atomic layer deposition of Ir on itself. The slab was cut from the crystal at rev-vdW-DF2's lattice (a = 3.859 Å), and is 7.7 Å thick, with its lowest 60% of atoms held. In rev-vdW-DF2 its surface energy is 22% above that of the lowest face that was tried, (111). In rev-vdW-DF2's tests of this slab with Cl, CO and an adatom, a finer k-mesh than the energies' moved an energy of adsorption by up to 0.009 eV (0.5%), a wider cell (where the site was the same) by 0.02 eV (0.9%), and more held layers by 0.06 eV (3.3%), where the percentages are of those energies' mean size. This face is as it was cut. A real clean Ir(100) takes on a denser, nearly hexagonal top layer, which many adsorbates undo, and which wasn't calculated.", "method": "Plane-wave PAW DFT in our DFT code. rev-vdW-DF2 made the structures and vibrations, from starts that learned potentials proposed, and r²SCAN+rVV10, optB88-vdW and RPBE are single points on those structures. optB88-vdW is close kin to rev-vdW-DF2, so their agreement shows little, and RPBE has no dispersion, so it binds large fragments too weakly. A star marks what is adsorbed. Each fragment is alone in its cell on a clean face, where a film that grows is crowded and rough. Energies are electronic, with no zero-point energy unless they say so. The slab is Ir80, with its lowest 48 atoms held, in a cell of 1.19 nm² by 25 Å, with a dipole correction. Its k-mesh is 2×2 shifted for structures and 3×3 shifted for energies, which are extrapolated from a Gaussian smearing of 0.2 eV. Each energy had a search for lower electronic states. rev-vdW-DF2's also tested for a magnet, and the other methods have spin only where it found one. Wavenumbers are with the slab held still, so by the reduced mass the stretch of a bond to one of its atoms is too low, by up to about half where that atom is much the lighter. Reactants and products are each at their lowest found, and apart, from runs that aren't among those timed here. Atoms count as bonded within 1.22 times the sum of their covalent radii plus 0.1 Å, and hollows of different stacking aren't told apart.", "search": "The learned potential PET-MAD began 18 scans and 40 guesses with the bonds half made, and refined the lowest, which it also tried at 24 other places. Another learned potential climbed from 32 copies of the lowest tops. DFT tried 1 of the lowest paths, and a lower one may exist. Moves between sites and conformers are taken to be faster than the step. One calculator jumped between all these structures, which is the likely cause of any warning on its trajectory's energy.", "known_errors": ["Against 15 barriers of small molecules on Ru, Rh, Ir and NiAl, derived from measurements (three are those of functionals that match molecular beams, one of them RPBE), the mean absolute error was 0.41 eV (46% of the mean size) in rev-vdW-DF2, 0.50 (55%) in r²SCAN+rVV10, 0.35 (39%) in optB88-vdW and 0.16 (18%) in RPBE. On average rev-vdW-DF2 put the 7 from the gas 0.56 eV (77%) too low, the 5 splittings on the surface 0.29 eV (31%) too low and the 3 recombinations 0.28 eV (22%) too high. In rev-vdW-DF2, 29 differences between them of over 0.2 eV (0.87 on average) were 58% off, and 86% had the right sign. So rev-vdW-DF2 missed our pass mark (0.2 eV and 25%, with differences under 50% off and 85% right in sign). RPBE met it. Trends between faces are barely tested. No measured case had a halogen, a precursor or a large ligand, or was on Mo or a silicide.", "A random 162 steps were searched again on PET-MAD alone, about three times as hard and from another seed. In rev-vdW-DF2 its top was over 0.1 eV lower (about 14% of a typical barrier) in 24, and that much higher in 11. Only 10 of the lower ones were converged saddles that lead to the products, and those were at most 0.5 eV lower.", "As a test of the program alone, VASP made r²SCAN+rVV10 single points on the same structures for 1099 steps of smaller fragments without spin. Its barriers differed from our DFT code's by a mean 0.004 eV (0.6% of their mean size), and by at most 0.03."], "outcome": "The top is a saddle that was converged on DFT's forces, with a negative curvature along its mode. DFT relaxations from its two sides gave the structures before and after it. Those could stop at 0.05 eV/Å, so either may be a shelf and no true minimum.", "top_above_the_reactants_eV": {"rev-vdW-DF2": 0.49, "r²SCAN+rVV10": 0.48, "optB88-vdW": 0.54, "RPBE": 0.52, "range": "0.06 eV, 12% of their mean size (0.06 eV without RPBE)"}, "reaction_energy_eV": {"rev-vdW-DF2": -0.09, "r²SCAN+rVV10": -0.14, "optB88-vdW": -0.04, "RPBE": -0.04, "range": "0.10 eV, of values near zero (0.10 eV without RPBE)", "signs": "agree"}, "rates": {"about": "By transition-state theory, at kT/h over the highest in free energy of the top and the two sides, with no tunnelling, diffusion or count of equivalent paths. Where two fragments meet, a constant is per site, and is to be multiplied by both coverages. The adsorbate's atoms vibrate harmonically on a rigid slab, with imaginary modes and those under 50 cm⁻¹ raised to that, which understates the entropy of what is loosely bound.", "°C": [200, 300, 400], "forward": {"rev-vdW-DF2_zero_point_change_to_the_top_eV": -0.13, "rev-vdW-DF2_prefactor_over_the_top_at_300_°C_per_s": "9.0e+12", "log10_rate_constant_per_s": {"rev-vdW-DF2": [9.1, 9.9, 10.4], "r²SCAN+rVV10": [9.2, 9.9, 10.4], "optB88-vdW": [8.6, 9.4, 10.0], "RPBE": [8.7, 9.5, 10.1], "range": [0.6, 0.5, 0.4], "range_without_RPBE": [0.6, 0.5, 0.4]}}, "backward": {"rev-vdW-DF2_zero_point_change_to_the_top_eV": -0.01, "rev-vdW-DF2_prefactor_over_the_top_at_300_°C_per_s": "9.3e+12", "log10_rate_constant_per_s": {"rev-vdW-DF2": [7.0, 8.0, 8.8], "r²SCAN+rVV10": [6.4, 7.6, 8.4], "optB88-vdW": [6.9, 8.0, 8.8], "RPBE": [7.0, 8.1, 8.9], "range": [0.6, 0.5, 0.5], "range_without_RPBE": [0.6, 0.4, 0.4]}}}, "in_rev-vdW-DF2": {"apart": {"cyclo[CCHCH(O)CHCH]*": "O to 2 Ir; C to 1 Ir (×2); C to 2 Ir (×2)", "H*": "H to 2 Ir", "cyclo[CCCHCH(O)CH]*": "O to 2 Ir; C to 1 Ir (×2); C to 2 Ir (×2)"}, "along_the_path": {"before": {"eV_against_the_top_on_the_structures_mesh": -0.47, "parting_C7–H8_Å": 1.11, "bonded": "O to 2 Ir; C to 1 Ir (×2); C to 2 Ir (×2)"}, "top": {"eV_against_the_top_on_the_structures_mesh": 0.0, "parting_C7–H8_Å": 1.57, "bonded": "O to 2 Ir; C to 1 Ir (×2); C to 2 Ir (×2); H to 1 Ir"}, "after": {"eV_against_the_top_on_the_structures_mesh": -0.57, "parting_C7–H8_Å": 2.93, "bonded": "O to 2 Ir; C to 1 Ir (×2); C to 2 Ir (×2); H to 2 Ir"}}, "at_the_top": {"bonds_to_the_slab_Å": {"O1–Ir(s)": [2.2, 2.21], "C4–Ir(s)": [2.1], "C6–Ir(s)": [2.06, 2.16], "C7–Ir(s)": [2.12, 2.13], "H8–Ir(s)": [1.66], "C9–Ir(s)": [2.1]}, "own_bonds_Å": {"O1–C2": 1.5, "C2–C4": 1.55, "C4–C6": 1.47, "C6–C7": 1.47, "C2–C9": 1.54, "C7–C9": 1.46}, "bader_charge_e": -0.85, "bader_charges_e": {"O1": -0.87, "C2": 0.41, "C4": -0.1, "C6": -0.22, "C7": -0.21, "C9": -0.09}, "work_function_eV": {"clean": 5.81, "with_it": 5.1}, "d_band_centre_of_the_bonded_atoms_when_clean_eV": -2.02, "largest_move_of_a_slab_atom_Å": 0.23, "wavenumbers_cm-1": "868i 187 240 285 309 424 441 454 459 519 540 628 747 752 774 842 856 866 948 982 1066 1136 1186 1221 1242 1265 1897 2940 3077 3082", "structure_Å": "O1 0.00 0.00 1.70; C2 0.00 -1.32 2.41; H3 -0.01 -1.02 3.48; C4 -1.20 -2.23 2.06; H5 -2.14 -2.12 2.60; C6 -0.72 -3.50 1.49; C7 0.74 -3.46 1.50; H8 1.49 -4.80 1.86; C9 1.21 -2.21 2.08; H10 2.14 -2.09 2.63; Ir(s) -1.39 0.53 0.09; Ir(s) 1.41 0.52 0.09; Ir(s) -1.42 -2.13 -0.03; Ir(s) -1.39 -4.91 0.14; Ir(s) 1.44 -2.13 -0.01; Ir(s) 1.45 -4.98 0.20"}}, "run_times": ["a search for a fragment's poses with the learned potential PET-MAD (90 atoms): 479 s on 16 vCPUs (Intel Xeon).", "a search for a step's saddles with the learned potential PET-MAD (90 atoms): 1,070 s on 16 vCPUs (AMD EPYC).", "rev-vdW-DF2 search for a saddle and its ends in our DFT code, with the learned potential PET-MAD choosing the steps (90 atoms): 511 s on 16 vCPUs (AMD EPYC).", "rev-vdW-DF2 relaxation of a slab in our DFT code (80 atoms): 58 s on 16 vCPUs (Intel Xeon).", "rev-vdW-DF2 single point on a slab in our DFT code, with a search for lower electronic states, 3 runs (80 to 90 atoms): 29 to 852 s each on 16 vCPUs (AMD EPYC, Intel Xeon).", "r²SCAN+rVV10 single point on a slab in our DFT code, with a search for lower electronic states, 2 runs (80 to 90 atoms): 193 to 244 s each on 16 vCPUs (AMD EPYC).", "optB88-vdW single point on a slab in our DFT code, with a search for lower electronic states, 2 runs (80 to 90 atoms): 49 to 184 s each on 16 vCPUs (AMD EPYC, Intel Xeon).", "RPBE single point on a slab in our DFT code, with a search for lower electronic states, 2 runs (80 to 90 atoms): 54 to 56 s each on 16 vCPUs (AMD EPYC).", "searches for saddles and their ends with a learned potential, and not DFT (90 atoms): 14 s on one shared H100.", "rev-vdW-DF2 force constants of an adsorbate by finite differences in our DFT code, 2 runs (90 atoms): 603 to 1,976 s each on 16 vCPUs (AMD EPYC, Intel Xeon)."]}